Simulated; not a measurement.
{"material": "amorphous SiO₂/largely crystalline HfO₂ with an oxide layer of Be", "family": "dipole layers between amorphous silica and largely crystalline hafnia", "design": {"dopant": "Be", "codopant": null, "share": 50}, "added_cations_1e14_per_cm2": {"Be": 7.26}, "method": "Learned potentials made this structure. NEP89 quenched the two films, and PET-MAD relaxed them, and then, with every mass set to 25 u, melted the middle of the stack at 5000 K, held it at 3200 K for 4.5 ps, cooled it to 1400 K in 9 ps and then to 100 K, and relaxed it. r²SCAN at 500 eV (PAW, Γ point, dipole correction) then relaxed it for up to 12 steps, towards 0.12 eV/Å. Atoms tagged 0 stayed where the potentials put them, and those tagged 2 moved as one body. The undoped stacks' and crystalline oxides' values were calculated beforehand in the DFT code, with the same PAW files. A threshold shift is the vacuum step of a blank, which is the same stack with a layer of HfO₂, less this stack's.", "check_against_measurements": "This method missed its check: for six elements, differences between mean shifts were 0.32 V off, where 0.25 was allowed and predicting no change gives 0.44. That supports a large change's direction, and not its size. The other quantities are unchecked. No measured shift was compared for Be.", "limits": "There is no silicon channel, gate metal or fixed charge, and the layer was put at the interface by hand. The potentials have no explicit long-range electrostatics. PET-MAD's energies favour large dipoles more than r²SCAN's do, so it probably exaggerates differences between layers. The slab's free faces can set its gap. The melt's height is fixed by an assumed volume for each oxide, which the added thickness mostly repeats.", "note": "This is one small glass. Its step scatters from glass to glass by 0.6 to 1.2 V, depending on the layer, so only the mean of many is a prediction. A state's shares are as the DFT code divides it among the atoms, and another division would give other shares.", "zero_of_the_shifts": "The blank only adds HfO₂ to HfO₂, which should shift nothing, yet its vacuum step lies 0.26 ± 0.05 V from that of the stack with no layer, for an unknown cause. So the zero of these shifts is unsure by about that much, and those from the blank were mostly more negative than the measured ones.", "threshold_shift_of_all_cells_V": {"mean": 0.151, "standard_error": 0.078, "cells": 127, "mean_from_the_stack_with_no_layer": 0.411}, "r2SCAN": {"vacuum_step_hafnia_less_silica_eV": -2.06, "slab_gap_eV": 4.177, "highest_filled_state_shares": {"O": 0.94, "Si": 0.03, "Hf": 0.0, "Be": 0.02}, "lowest_empty_state_shares": {"O": 0.39, "Si": 0.0, "Hf": 0.6, "Be": 0.0}, "threshold_shift_V": 0.56, "largest_force_left_eV_per_angstrom": 0.099, "dopants": {"Be": {"effective_coordination_number": 2.89, "oxygen_bond_angstrom": 1.549, "share_of_its_oxygens_on_Si": 0.5, "share_of_its_oxygens_on_Hf": 0.68}}, "Si_O_Si_bridges": 39, "oxygens_on_one_Si": 18, "O_O_bonds": 0}, "structure_from_the_learned_potentials": {"cell_angstrom": [10.5, 10.5, 28.0], "elements": "O Si O O O O Si O O O Si O O O Si O O Si O Si O Si O O O Si O Si Si O Si Si O O O O Si O O O O O Si O O O O O Si Si Si Si O O O O O O O O Si O O Si Si Si O O Si O Si O O Hf O Hf Hf Hf Hf O Hf O Hf Hf O O Hf O Hf O Hf O Hf O O Hf O O O Hf O Hf O O O O O O O O O O Hf O O O O O O O O O O O Hf Hf Hf O Hf O O Hf O O O O Hf O Hf O Hf O O O O O O Be O O O Be O Be Be Be Be Be Be O", "tags": "0101000010011010010001010111010000100011110111101101010110111110100100111122112212211212121122221111122122211221212221111222122111121211122221211111111111111111", "positions_angstrom": [[2.121, 7.28, 5.327], [6.723, 9.373, 9.743], [10.264, 1.556, 8.062], [0.575, 0.576, 15.413], [2.691, 8.242, 7.816], [8.355, 8.876, 6.881], [4.831, 10.38, 6.211], [0.05, 10.174, 6.101], [7.864, 10.284, 12.171], [6.27, 8.581, 8.449], [0.687, 0.964, 6.838], [2.691, 9.316, 11.311], [1.252, 2.274, 10.029], [10.127, 7.461, 5.698], [2.346, 7.711, 11.363], [0.096, 8.623, 8.114], [5.405, 4.219, 6.477], [5.826, 4.974, 10.12], [1.073, 3.748, 7.667], [0.381, 2.865, 8.821], [3.674, 9.359, 5.632], [8.48, 3.581, 10.567], [3.021, 3.514, 5.804], [7.197, 7.625, 14.915], [0.8, 4.905, 5.343], [4.223, 4.418, 12.594], [8.63, 2.857, 14.195], [9.935, 9.935, 15.353], [0.868, 6.426, 5.911], [2.773, 4.766, 13.091], [1.425, 3.586, 6.091], [3.498, 0.993, 8.433], [4.831, 1.484, 5.736], [4.603, 10.494, 7.803], [7.647, 0.186, 9.6], [6.742, 6.724, 6.72], [9.913, 8.779, 6.652], [4.023, 2.496, 8.035], [3.436, 0.821, 10.013], [2.771, 6.962, 17.046], [7.771, 8.3, 10.378], [8.483, 2.085, 11.114], [6.857, 8.356, 6.963], [6.414, 6.207, 11.04], [9.912, 9.608, 16.97], [8.586, 4.461, 11.929], [7.058, 3.962, 9.872], [1.055, 6.288, 7.529], [1.183, 7.682, 14.124], [9.134, 4.196, 13.451], [1.317, 7.613, 8.419], [7.379, 7.409, 11.627], [0.813, 2.128, 5.688], [8.603, 7.303, 12.623], [2.126, 0.716, 7.581], [5.306, 5.525, 13.257], [4.708, 2.993, 13.154], [6.137, 9.443, 5.967], [9.661, 3.766, 9.464], [1.564, 7.324, 9.98], [3.984, 10.26, 11.111], [10.152, 0.113, 10.826], [8.481, 1.891, 17.484], [5.452, 5.758, 7.09], [8.591, 0.496, 10.922], [3.242, 7.932, 6.299], [4.287, 6.706, 6.483], [5.346, 9.623, 10.552], [4.372, 2.923, 6.492], [5.309, 5.519, 8.697], [4.742, 1.497, 13.682], [0.196, 4.236, 13.435], [0.726, 2.053, 18.371], [0.988, 5.597, 16.94], [2.656, 3.35, 20.652], [4.406, 4.764, 21.138], [7.484, 2.031, 15.529], [6.384, 5.484, 15.021], [4.406, 10.011, 21.151], [6.16, 5.876, 20.858], [4.355, 5.654, 17.503], [9.654, 3.346, 20.656], [0.906, 4.761, 21.138], [2.848, 8.42, 18.585], [2.685, 4.41, 16.906], [2.655, 0.624, 20.855], [9.628, 8.479, 18.58], [4.404, 8.637, 22.623], [4.519, 0.088, 16.489], [7.902, 3.388, 22.611], [6.198, 8.309, 18.672], [9.884, 4.47, 16.81], [9.656, 2.095, 22.24], [2.655, 8.598, 20.668], [4.402, 3.392, 22.609], [0.907, 10.009, 21.151], [10.335, 8.558, 14.553], [8.096, 4.627, 18.996], [5.589, 8.756, 16.93], [1.287, 0.465, 17.294], [6.321, 1.134, 14.052], [7.908, 4.762, 21.141], [0.905, 6.196, 22.669], [7.972, 7.267, 18.46], [4.406, 0.953, 22.668], [6.153, 3.351, 20.654], [6.153, 8.599, 20.668], [0.958, 4.54, 18.93], [4.244, 4.336, 18.974], [0.906, 0.951, 22.67], [0.908, 3.39, 22.609], [5.214, 9.423, 14.766], [2.656, 7.342, 22.247], [8.428, 10.414, 14.988], [7.911, 6.195, 22.672], [9.656, 0.618, 20.86], [6.158, 0.624, 20.858], [0.432, 7.136, 18.09], [2.564, 8.271, 14.629], [6.296, 0.885, 16.996], [1.016, 9.667, 18.986], [9.657, 5.874, 20.854], [9.654, 8.595, 20.666], [4.406, 6.197, 22.667], [9.585, 3.37, 18.413], [7.904, 10.009, 21.153], [6.156, 2.099, 22.238], [4.602, 4.381, 10.996], [2.572, 3.167, 18.539], [7.778, 9.9, 18.89], [4.422, 9.677, 19.015], [2.657, 2.1, 22.237], [4.724, 6.724, 15.533], [2.654, 5.876, 20.853], [3.74, 6.994, 11.622], [2.741, 9.565, 16.957], [6.934, 9.608, 13.746], [7.906, 0.95, 22.673], [9.657, 7.342, 22.247], [0.906, 8.637, 22.623], [6.158, 7.345, 22.249], [6.372, 5.744, 17.16], [7.901, 8.636, 22.625], [4.509, 7.091, 18.885], [1.221, 7.439, 12.529], [3.113, 1.48, 17.59], [4.315, 0.504, 12.488], [7.568, 5.757, 18.151], [6.315, 3.617, 15.563], [1.058, 6.187, 14.876], [6.146, 8.058, 12.534], [1.424, 4.996, 13.676], [8.346, 5.42, 14.348], [5.701, 8.108, 15.519], [3.312, 7.416, 15.586], [0.755, 0.997, 10.541], [8.37, 6.967, 14.06], [7.518, 0.704, 17.952], [5.094, 6.877, 12.269], [3.92, 1.282, 15.034]]}, "structure_after_r2SCAN": {"cell_angstrom": [10.5, 10.5, 28.0], "elements": "O Si O O O O Si O O O Si O O O Si O O Si O Si O Si O O O Si O Si Si O Si Si O O O O Si O O O O O Si O O O O O Si Si Si Si O O O O O O O O Si O O Si Si Si O O Si O Si O O Hf O Hf Hf Hf Hf O Hf O Hf Hf O O Hf O Hf O Hf O Hf O O Hf O O O Hf O Hf O O O O O O O O O O Hf O O O O O O O O O O O Hf Hf Hf O Hf O O Hf O O O O Hf O Hf O Hf O O O O O O Be O O O Be O Be Be Be Be Be Be O", "tags": "0101000010011010010001010111010000100011110111101101010110111110100100111122112212211212121122221111122122211221212221111222122111121211122221211111111111111111", "positions_angstrom": [[2.121, 7.28, 5.327], [6.784, 9.307, 9.755], [10.264, 1.556, 8.062], [0.73, 0.377, 15.51], [2.691, 8.242, 7.816], [8.355, 8.876, 6.881], [4.831, 10.38, 6.211], [0.05, 10.174, 6.101], [7.962, 10.179, 12.188], [6.27, 8.581, 8.449], [0.687, 0.964, 6.838], [2.801, 9.224, 11.349], [1.299, 2.301, 10.008], [10.127, 7.461, 5.698], [2.419, 7.631, 11.362], [0.096, 8.623, 8.114], [5.405, 4.219, 6.477], [5.843, 4.915, 10.096], [1.073, 3.748, 7.667], [0.381, 2.865, 8.821], [3.674, 9.359, 5.632], [8.474, 3.51, 10.57], [3.021, 3.514, 5.804], [7.273, 7.443, 14.962], [0.8, 4.905, 5.343], [4.336, 4.282, 12.616], [8.772, 2.702, 14.208], [10.087, 9.738, 15.428], [0.868, 6.426, 5.911], [2.877, 4.556, 13.132], [1.425, 3.586, 6.091], [3.498, 0.993, 8.433], [4.831, 1.484, 5.736], [4.603, 10.494, 7.803], [7.76, 0.077, 9.612], [6.742, 6.724, 6.72], [9.913, 8.779, 6.652], [4.023, 2.496, 8.035], [3.456, 0.766, 10.019], [2.905, 6.767, 17.176], [7.791, 8.185, 10.373], [8.474, 2.009, 11.105], [6.857, 8.356, 6.963], [6.445, 6.112, 11.054], [10.045, 9.412, 17.045], [8.564, 4.348, 11.963], [7.076, 3.906, 9.839], [1.055, 6.288, 7.529], [1.34, 7.496, 14.185], [9.201, 4.062, 13.445], [1.317, 7.613, 8.419], [7.404, 7.311, 11.633], [0.813, 2.128, 5.688], [8.618, 7.23, 12.659], [2.126, 0.716, 7.581], [5.376, 5.426, 13.286], [4.916, 2.896, 13.199], [6.137, 9.443, 5.967], [9.665, 3.738, 9.494], [1.588, 7.314, 9.987], [4.047, 10.219, 11.115], [10.246, 0.11, 10.878], [8.648, 1.692, 17.533], [5.452, 5.758, 7.09], [8.669, 0.425, 10.944], [3.242, 7.932, 6.299], [4.287, 6.706, 6.483], [5.429, 9.604, 10.581], [4.372, 2.923, 6.492], [5.309, 5.519, 8.697], [4.891, 1.387, 13.708], [0.257, 4.162, 13.356], [0.9, 1.827, 18.479], [1.148, 5.358, 16.967], [2.842, 3.112, 20.736], [4.593, 4.526, 21.222], [7.646, 1.866, 15.558], [6.468, 5.311, 15.05], [4.592, 9.773, 21.235], [6.347, 5.638, 20.941], [4.531, 5.464, 17.614], [9.841, 3.108, 20.74], [1.092, 4.524, 21.222], [3.082, 8.253, 18.669], [2.874, 4.209, 16.989], [2.842, 0.386, 20.939], [9.782, 8.258, 18.644], [4.591, 8.399, 22.707], [4.668, -0.056, 16.504], [8.088, 3.151, 22.694], [6.376, 8.166, 18.725], [10.102, 4.162, 16.83], [9.843, 1.857, 22.324], [2.842, 8.36, 20.752], [4.589, 3.154, 22.692], [1.093, 9.772, 21.235], [10.495, 8.357, 14.642], [8.287, 4.427, 19.062], [5.666, 8.555, 17.001], [1.443, 0.247, 17.382], [6.463, 0.983, 14.084], [8.094, 4.524, 21.225], [1.092, 5.958, 22.752], [8.107, 7.067, 18.555], [4.593, 0.715, 22.752], [6.34, 3.114, 20.738], [6.34, 8.361, 20.752], [1.132, 4.329, 19.0], [4.414, 4.132, 19.068], [1.093, 0.714, 22.753], [1.095, 3.152, 22.692], [5.36, 9.277, 14.826], [2.843, 7.105, 22.331], [8.592, 10.217, 15.015], [8.098, 5.958, 22.755], [9.842, 0.381, 20.944], [6.344, 0.386, 20.941], [0.436, 6.859, 18.047], [2.71, 8.07, 14.73], [6.467, 0.681, 17.026], [1.194, 9.407, 19.056], [9.844, 5.636, 20.937], [9.841, 8.357, 20.75], [4.592, 5.959, 22.751], [9.762, 3.152, 18.476], [8.091, 9.771, 21.237], [6.343, 1.862, 22.322], [4.668, 4.274, 11.01], [2.746, 2.968, 18.611], [7.935, 9.716, 18.946], [4.618, 9.5, 19.123], [2.843, 1.862, 22.321], [4.838, 6.533, 15.627], [2.841, 5.638, 20.936], [3.792, 6.864, 11.603], [2.927, 9.385, 17.035], [7.066, 9.456, 13.765], [8.093, 0.713, 22.757], [9.844, 7.104, 22.331], [1.093, 8.399, 22.707], [6.344, 7.107, 22.333], [6.537, 5.539, 17.223], [8.088, 8.398, 22.708], [4.707, 6.903, 18.985], [1.352, 7.327, 12.582], [3.268, 1.289, 17.648], [4.387, 0.449, 12.504], [7.719, 5.559, 18.232], [6.473, 3.44, 15.597], [1.221, 5.98, 14.912], [6.182, 7.964, 12.554], [1.522, 4.831, 13.675], [8.432, 5.27, 14.376], [5.814, 7.945, 15.571], [3.433, 7.216, 15.71], [0.805, 1.037, 10.55], [8.415, 6.806, 14.076], [7.687, 0.509, 17.978], [5.126, 6.775, 12.296], [4.077, 1.164, 15.068]]}, "run_times": ["melt and quench of 2 cells with the learned potential PET-MAD, 64 runs (160 atoms): 2,552 to 5,423 s each on 4 vCPUs (AMD EPYC, Intel Xeon).", "r²SCAN relaxation, 127 runs (160 atoms): 100 to 763 s each on 16 vCPUs (AMD EPYC, Intel Xeon).", "HSE06 single point, 4 runs (160 atoms): 381 to 795 s each on 16 vCPUs (AMD EPYC, Intel Xeon)."]}